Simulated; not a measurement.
{"formula": "Bi2Te3", "space_group": "C2/m", "property": "point defect", "of": {"defect": "F on Te's site", "site": ["Te", "4i", 0.4288, 0, 0.1387]}, "method": {"name": "DD-RSH-CAM supercell at one k-point, with the atoms held where r²SCAN+rVV10 left them after a search in PBEsol, and corrected for its size", "program": "VASP 6.6.1, with our DFT code for the band gap and the permittivities, and pydefect 0.10.1 for the correction", "known_error": "Seventeen donors' levels were 0.19 eV from measured ones on average, but the six deeper than 0.1 eV were 0.4 off and the worst 1.7."}, "notes": ["Those differ slightly, which adds to the error of any difference between the runs, and can by itself fail a check.", "Only the nearest neighbours are listed, so longer bonds may be left out.", "A shallow level's depth isn't the hybrid's own, since the model takes its mass and permittivity from the study in r²SCAN.", "The remaining notes are on the crystal's structure and ground state.", "Without spin–orbit coupling, the gap in r²SCAN+rVV10 of a compound of Pb, Bi or Po can be far wider than the real one, as it is in PbTe and Bi₂Te₃.", "With spin–orbit coupling a gap in r²SCAN+rVV10 is usually too narrow, so it needn't be nearer the real one than the gap without."], "caution": "Some of these results are doubtful; see the notes after them.", "values": {"host_band_gap_eV": 0.41, "stable_charges": [1, 0], "transition_levels": [{"charges": "+1/0", "above_valence_band_eV": 0.41, "below_conduction_band_eV": 0.0, "kind": "shallow donor"}]}, "structure": {"cell": {"a": 15.743, "b": 4.322, "c": 10.221, "beta": 94.42}, "sites": [["Bi", "4i", 0.0225, 0, 0.2891], ["Bi", "4i", 0.2319, 0, 0.6937], ["Te", "4i", 0.1737, 0, 0.1364], ["Te", "4i", 0.3641, 0, 0.5049], ["Te", "4i", 0.4288, 0, 0.1387]], "relaxed_in": "r²SCAN+rVV10", "starting_structure": "a calculated one from the Materials Cloud three-dimensional crystals database, as copied in the data set Massive Atomic Diversity"}, "ground_state": {"method": "r²SCAN+rVV10", "program": "our DFT code", "energy_above_hull_meV_per_atom": 66, "magnetic_order": "none"}, "notes_on_the_results": {"notes": ["Charges from +1 to −1 were calculated, in a supercell of 50 atoms whose images lie 10.2 Å apart. There, at one mean-value k-point, away from Γ, VASP relaxed ten defect structures with PBEsol, and then, with r²SCAN+rVV10, the best at each charge that the defect held. A relaxation stops, often at its first step in the second functional, once it is predicted to gain under 4 meV more in the first or 8 meV in the second, and that gain is counted. One that runs out of steps may have up to 50 meV left. The size correction (after Kumagai and Oba) uses a static permittivity of 20 to 104 by axis, from our DFT code's perturbation theory with r²SCAN. That functional gives this crystal a direct gap of only 0.52 eV, so the permittivity is a rough one, from a coarse k-mesh that avoids the points of high symmetry. Of three sites it is on the one that is lowest at a charge of +1, by 0.15 and 0.44 eV in PBEsol. Its other charges were started only there, and on another site its levels may differ.", "VASP then ran DD-RSH-CAM on three of the defect's structures and on the perfect cell, with the atoms held. Those are the states that were stable in r²SCAN or might become so, and the hybrid hasn't tested any other charge. The valence-band top is the perfect cell's highest level, moved by r²SCAN's step from its k-point to the true top, and the gap of 0.4 eV is DD-RSH-CAM's by our DFT code. Spin–orbit coupling is left out, and may narrow that gap by up to about 1 eV. DD-RSH-CAM's share of exact exchange falls from 100% at short range to 4% at long range, which is the inverse of the crystal's electronic permittivity, and is half way between at 0.4 Å.", "As the Fermi level rises through the gap, the defect's charge goes from +1 to 0. (+1/0) is shallow: no deeper state of its electron was found, and a hydrogen-like model with a calculated band mass of 0.15 free-electron masses binds it by under 0.01 eV. No negative state was found to be stable in the gap (though the crossing (+1/−1) lies only 0.23 eV inside the conduction band).", "Counting from the valence-band top, the study from r²SCAN+rVV10's energies, in HSE06's gap of 0.5 eV, has (+1/0) shallow, under 0.01 eV from the conduction-band bottom by a hydrogen-like model.", "At a charge of +1, it has 2 Bi at 2.35 Å, where Te had 2 Bi at 2.98 Å, and lies 1.2 Å off the site.", "In DD-RSH-CAM some of the charge is in a band at a charge of 0, so that state is left out.", "These further numbers aren't settled. A state at a charge of 0 isn't counted, since some of the charge is in a band. If it is counted, then by DD-RSH-CAM's own states, at +1, 0 and −1, (+1/0) lies 0.36 eV inside the conduction band. The energy of so spread an electron depends on the cell. At its one k-point, the perfect crystal's lowest empty level lies 0.63 eV above the conduction-band bottom, and the electron gains up to 0.07 eV by exchange with itself.", "The remaining notes are on the crystal's structure and ground state.", "The crystal lies 66 meV per atom above another structure of this formula, a measured one (COD 9012064) in space group R-3m."]}, "run_times": {"this_property": ["Our DFT code, r²SCAN DFPT permittivity and Born charges with their ground state (10 atoms, 120 k-points, further k-points of its own for the field's response): 3.1 min on 16 vCPUs (AMD EPYC).", "Our DFT code, RPA@r²SCAN dielectric matrix at one q-point with its ground state (10 atoms, 3 k-points, 1,446 empty bands, 150 eV screening cutoff): 52 s on 16 vCPUs (AMD EPYC).", "Our DFT code, DD-RSH-CAM single point (10 atoms, 60 k-points): 3.7 min on 16 vCPUs (AMD EPYC).", "Our DFT code, DD-RSH-CAM's screened stand-in single point with band energies (10 atoms, 60 k-points, bands at 7 k-points): 6.4 min on 16 vCPUs (AMD EPYC).", "Our DFT code, r²SCAN single point, 2 runs (10 atoms): 9 s (36 k-points) and 16 s (120 k-points) on 4 vCPUs (AMD EPYC).", "Our DFT code, r²SCAN single point with band energies, 3 runs (10 atoms, 81 k-points): from 9 s (bands at 47 k-points) to 14 s (bands at 132 k-points) on 16 vCPUs, summing to 35 s.", "Our DFT code, r²SCAN single point with band energies, 2 runs (10 atoms): 14 s (60 k-points, bands at 4 k-points) and 16 s (81 k-points, bands at 20 k-points) on 4 vCPUs (AMD EPYC).", "Our DFT code, HSE06 single point with band energies (10 atoms, 60 k-points, bands at 8 k-points): 5.0 min on 16 vCPUs (Intel Xeon).", "Our DFT code, r²SCAN DFPT permittivity and Born charges with their ground state (10 atoms, 30 k-points): 2.4 min on 16 vCPUs (AMD EPYC).", "Our DFT code, r²SCAN DFPT Γ-point phonons with their ground state (10 atoms, 30 k-points): 7.5 min on 16 vCPUs (AMD EPYC).", "pydefect, finite-size charge corrections, 11 runs: 2 to 3 s each on 4 vCPUs, summing to 26 s.", "Its runs, timed or not, include those on the perfect crystal, and the semilocal search for the defect's structures."]}}